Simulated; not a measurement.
{"formula": "LaAgAl2", "space_group": "Cmcm", "property": "plasma frequency and Fermi velocity", "method": {"name": "r²SCAN", "program": "The DFT code and BoltzTraP2 26.3.1", "known_error": "In our tests on 28 metals, its plasma frequencies missed the measured ones by 13% in the median and were mostly too high, most of all in the magnets Fe and FeSn, at 1.7 and 2.6 times the measured."}, "notes": ["BoltzTraP2 interpolated the bands from 1243 irreducible k-points. The sums over the Fermi surface are at 300 K, without spin–orbit coupling. The plasma frequency is Drude's, unscreened. All electrons are taken to have one mean free path λ, which isn't calculated. Correlations that make electrons heavier are left out."], "structure": {"cell": {"a": 4.46, "b": 18.472, "c": 4.453}, "sites": [["La", "4c", 0, 0.1057, 0.25], ["Ag", "4c", 0, 0.3257, 0.25], ["Al", "4c", 0, 0.4648, 0.25], ["Al", "4c", 0, 0.7505, 0.25]], "relaxed_in": "r²SCAN", "starting_structure": "a calculated one from the Alexandria database"}, "values": {"plasma_frequency_eV": 4.35, "rms_fermi_velocity_1e5_m_per_s": 5.26, "resistivity_times_mean_free_path_1e-16_ohm_m2": 14.2, "lowest_plasma_frequency_eV": 3.4, "highest_plasma_frequency_eV": 5.05, "resistivity_times_mean_free_path_along_best_axis_1e-16_ohm_m2": 10.6, "resistivity_times_mean_free_path_along_worst_axis_1e-16_ohm_m2": 23.9}, "ground_state": {"method": "r²SCAN", "program": "dft", "energy_above_hull_meV_per_atom": 38, "magnetic_order": "none"}, "notes_on_the_results": {"notes": ["The plasma frequency is 5.05 eV along c, 4.44 along a and 3.40 along b, with a root mean square of 4.35. On their own k-mesh, these sums have 0.60 states per eV and atom at the Fermi level.", "The resistivity times λ is 10.6 × 10⁻¹⁶ Ω m² along c, 13.5 along a and 23.9 along b, with a harmonic mean of 14.2.", "The remaining notes are on the crystal's structure and ground state.", "Another structure of this formula, one built by analogy with a form of PrAgAl₂, in space group R-3m, lies 21 meV per atom below the crystal."]}, "run_times": {"this_property": ["r²SCAN single point with band energies (8 atoms, 280 k-points, bands at 85 k-points): 21 s on 4 vCPUs (Intel Xeon).", "r²SCAN single point with band energies, 6 runs (8 atoms, 280 k-points): from 4 s (bands at 202 k-points) to 23 s (bands at 1,243 k-points) on 16 vCPUs (AMD EPYC), summing to 62 s.", "BoltzTraP2, band interpolation and Boltzmann transport, 4 runs (8 atoms, 6 bands): from 3 s (85 irreducible k-points) to 10 s (1,243 irreducible k-points) on 4 vCPUs (AMD EPYC), summing to 22 s.", "Together these used 19 vCPU-minutes."]}}